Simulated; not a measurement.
{"formula": "La2Ru2Sn2N", "space_group": "C2/m", "property": "Mössbauer parameters", "of": {"nucleus": "99Ru"}, "method": {"name": "r²SCAN", "program": "dft", "known_error": "In our tests its isomer shifts missed 11 measured ones by 0.06 mm/s on average, of a range of 1.9."}, "notes": ["The parameters are for atoms at rest. Velocities are for the γ ray of 89.4 keV. The coupling is eQVzz, for the excited level's tabulated quadrupole moment Q of +231 mb (Stone, IAEA, INDC(NDS)-0833, 2021).", "The isomer shift is against Ru metal, from the density at the nucleus by a straight line that is fitted to the measured shifts of 11 sites. Four of those are complex ions, which we calculated in salts of our own choice. We haven't compared this nucleus's calculated couplings with measured ones.", "Spin–orbit coupling is left out, which can move the gradients at and beside Sn. In our tests it moved some heavy elements' by next to nothing, and Bi's in Bi₂Se₃ by over half."], "structure": {"cell": {"a": 11.909, "b": 4.26, "c": 7.614, "beta": 127.8}, "sites": [["La", "4i", 0.4505, 0, 0.7279], ["Ru", "4i", 0.1791, 0, 0.0651], ["Sn", "4i", 0.1657, 0, 0.702], ["N", "2a", 0, 0, 0]], "relaxed_in": "r²SCAN", "starting_structure": "a calculated one from the Alexandria database"}, "values": {"sites": {"Ru": {"isomer_shift_mm_per_s": -0.33, "quadrupole_coupling_mm_per_s": 0.15, "Vzz_1e21_V_per_m2": 1.99, "asymmetry": 0.21, "Vzz_axis": "at 58° to its shortest bond (to N)"}}}, "ground_state": {"method": "r²SCAN", "program": "dft", "energy_above_hull_meV_per_atom": 74, "magnetic_order": "none"}, "notes_on_the_results": {"notes": ["By Löwdin's projections, Ru's d orbitals hold 7.28 electrons, and dxy + dx²−y² − (dxz + dyz)/2 − dz² is +0.01, with z along the axis of Vzz. These counts move charge from anions to cations, so they compare only between sites with like neighbours, and to about 0.03 electron. A positive imbalance makes Vzz more positive, but uneven p orbitals, which aren't counted, often outweigh it."]}, "run_times": {"this_property": ["r²SCAN single point with electric field gradients, 2 runs (7 atoms): 16 s (1,215 k-points) and 28 s (2,688 k-points) on 16 vCPUs (AMD EPYC).", "r²SCAN single point (7 atoms, 576 k-points): 43 s on 4 vCPUs (AMD EPYC).", "Together these used 15 vCPU-minutes."]}}